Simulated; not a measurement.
{"formula": "Sn2Se3S", "space_group": "R-3m", "property": "relaxed structure and formation energy", "method": {"name": "r²SCAN+rVV10", "program": "dft", "known_error": "On layered crystals in our tests, it missed measured formation enthalpies by 0.08 eV per atom and volumes by 1.9% on average. Its competing phases and elements may have used any of our builds. Put on one zero, their energies agreed within 0.13 meV per atom in nine of ten, but about one magnetic run in fifty ended in another state."}, "notes": ["A learned potential took the relaxation's first steps, and DFT finished it. No distortion of lower symmetry was looked for, except any that an order of spins or orbitals brings, so the crystal may be unstable against one.", "The values with spin–orbit coupling rest on a further run, with no atom moved. All the others leave it out.", "The hull is built from a list of measured and predicted phases of these elements, in the same method. Most of those were relaxed by a learned potential and then loosely by DFT, which in a few left the potential's cell as it was.", "A label such as Sn1 counts that element's sites, in the structure's order.", "The formation energy is relative to grey Sn, trigonal Se and orthorhombic S₈."], "caution": "Some of these results are doubtful; see the notes after them.", "values": {"formation_energy_eV_per_atom": -0.453, "energy_above_hull_meV_per_atom": 10, "cohesive_energy_eV_per_atom": 3.47, "band_gap_eV": 0.62, "gap_is_direct": false, "least_direct_gap_eV": 0.73, "density_g_per_cm3": 5.4, "volume_Å3_per_atom": 25.95, "magnetic_order": "none", "formation_energy_with_spin_orbit_eV_per_atom": -0.448, "band_gap_with_spin_orbit_eV": 0.63, "least_direct_gap_with_spin_orbit_eV": 0.63, "dimensions_of_bonding": 2, "is_polar": false, "nearest_neighbours_Å": {"Sn–S": 2.6, "Sn–Se": 2.69}, "neighbours": {"Sn1": "6 Se at 2.69 Å [SnSe₆ octahedron]", "Sn2": "2 S at 2.60 Å and 4 Se at 2.70 Å [SnS₂Se₄ octahedron]", "Se": "3 Sn (1 at 2.69 and 2 at 2.70 Å)", "S": "3 Sn at 2.60 Å"}, "shortest_distances_of_other_pairs_Å": {"Sn–Sn": 3.78}, "lowest_mixture_of_other_formulas": [{"formula": "SnSe2", "space_group": "P-3m1", "share_of_atoms": 0.75, "formation_energy_eV_per_atom": -0.443, "structure_is_from": "the Materials Project"}, {"formula": "SnS2", "space_group": "P-3m1", "share_of_atoms": 0.25, "formation_energy_eV_per_atom": -0.521, "structure_is_from": "the Materials Project"}], "energy_above_that_mixture_meV_per_atom": 10}, "structure": {"cell": {"a": 7.565, "c": 18.845}, "sites": [["Sn", "3a", 0, 0, 0], ["Sn", "9e", 0.5, 0, 0], ["Se", "18h", 0.166, 0.834, 0.0843], ["S", "6c", 0, 0, 0.2582]], "relaxed_in": "r²SCAN+rVV10", "before_relaxation": {"source": "a calculated one from the Alexandria database", "space_group": "R-3m", "cell": {"a": 7.651, "c": 20.913}, "sites": [["Sn", "3a", 0, 0, 0], ["Sn", "9e", 0.5, 0, 0], ["Se", "18h", 0.1661, 0.8339, 0.0771], ["S", "6c", 0, 0, 0.2651]]}}, "notes_on_the_results": {"notes": ["With a gap as narrow as this crystal's, r²SCAN+rVV10 can put the wrong valley lowest, as it does in Ge.", "Through its 6 Se, Sn1 shares edges with 6 Sn. Through its 4 Se and 2 S, Sn2 shares edges with 6 Sn.", "The strongest bonds, judged by their lengths, form layers, and the shortest contact between those is Se–Se at 3.80 Å.", "Another structure of this formula, one from OQMD in space group P-1, lies 1 meV per atom below the crystal, which counts as a tie, and has nearly the same volume.", "No moments survive from a start with parallel spins.", "The band gap is indirect, from a point near k = (0.31, 0.31, 0) to Γ. The least direct gap lies at Γ. Here k is in the reciprocal axes of the conventional cell.", "At its size, the gap in r²SCAN+rVV10 is typically 20 to 40% too narrow, by our tests, and can be under half the real one."]}, "run_times": {"relaxation_and_ground_state": ["The learned potential PET-MAD, first guess at the structure, which DFT may not use (12 atoms): 10 s on 4 vCPUs (AMD EPYC).", "r²SCAN+rVV10 single point, 2 runs (12 atoms): 8 s (3×3×3 k-mesh, spin-polarised) and 10 s (50 k-points) on 4 vCPUs.", "r²SCAN+rVV10 relaxation, 2 runs (12 atoms): 8 s (4×4×4 k-mesh, 8 steps) and 8 s (5×5×5 k-mesh, 2 steps) on 16 vCPUs (AMD EPYC).", "r²SCAN+rVV10 single point with band energies (12 atoms, 4×4×4 k-mesh, bands at 61 k-points): 6 s on 16 vCPUs (AMD EPYC).", "r²SCAN+rVV10 single point with band energies (12 atoms, 4×4×4 k-mesh, bands at 22 k-points): 28 s on 4 vCPUs (Intel Xeon).", "r²SCAN+rVV10+SOC single point with band energies (12 atoms, 50 k-points, bands at 11 k-points): 12 s on 16 vCPUs (AMD EPYC).", "Together these used 13 vCPU-minutes."]}}